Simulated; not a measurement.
{"formula": "ThCN", "space_group": "C2/m", "property": "elastic stiffness", "method": {"name": "r²SCAN, from the stresses under strains of about 1% with the atoms relaxed, at 0 K", "program": "dft", "known_error": "In our tests of r²SCAN on semiconductors and insulators without moments, the bulk modulus was typically 6% from the measured one (167 crystals), and the shear modulus 4%, mostly too high (57)."}, "notes": ["The constants are the independent ones, in Voigt's notation, with x along a and y in the plane of a and b.", "The first three moduli are a polycrystal's, as Hill's means of Reuss's and Voigt's bounds, and they give the sound speeds and the Debye temperature. The hydrostatic bulk modulus is a single crystal's, in the limit of zero pressure. The minimum conductivity is Cahill's estimate of what vibrations alone would carry in the same solid fully disordered, at high temperature, and isn't the crystal's.", "An elastically stable crystal can still have unstable vibrations.", "The values leave out spin–orbit coupling.", "The remaining notes are on the crystal's structure and ground state.", "The gap in r²SCAN is typically 20 to 30% too narrow, by our tests."], "caution": "Some of these results are doubtful; see the notes after them.", "values": {"bulk_modulus_GPa": 106, "shear_modulus_GPa": 36.7, "young_modulus_GPa": 98.9, "poisson_ratio": 0.35, "elastically_stable": true, "elastic_constants_GPa": {"C11": 219, "C12": 112, "C13": 82.8, "C22": 215, "C23": 56.5, "C33": 147, "C44": 16.6, "C55": 35.2, "C66": 54.6, "C15": -0.3, "C25": -24.5, "C35": -29.2, "C46": 4.5}, "density_g_per_cm3": 8.42, "hydrostatic_bulk_modulus_GPa": 92.4, "bulk_modulus_bounds_GPa": [92.4, 120], "shear_modulus_bounds_GPa": [30.3, 43.2], "universal_anisotropy_index": 2.4, "bulk_over_shear_modulus": 2.89, "young_moduli_along_x_y_z_GPa": [123, 141, 91.0], "linear_compressibilities_along_x_y_z_per_TPa": [-0.02, 3.78, 7.07], "longitudinal_sound_speed_km_per_s": 4.3, "transverse_sound_speed_km_per_s": 2.09, "mean_sound_speed_km_per_s": 2.35, "debye_temperature_K": 272, "minimum_lattice_thermal_conductivity_W_per_m_K": 0.71}, "structure": {"cell": {"a": 7.004, "b": 3.966, "c": 7.352, "beta": 94.67}, "sites": [["Th", "4i", 0.1811, 0, 0.1997], ["C", "4i", 0.4647, 0, 0.5756], ["N", "4i", 0.1543, 0, 0.8774]], "relaxed_in": "r²SCAN", "starting_structure": "a calculated one from the Materials Project"}, "ground_state": {"method": "r²SCAN", "program": "dft", "energy_above_hull_meV_per_atom": 30, "magnetic_order": "none"}, "notes_on_the_results": {"notes": ["The crystal is so anisotropic that its polycrystal's shear modulus, and what follows from that, is only a rough guide."]}, "run_times": {"this_property": ["r²SCAN relaxation in a fixed cell for the elastic constants, 5 runs (6 atoms, 180 k-points): from 12 s (3 steps) to 23 s (5 steps) on 4 vCPUs (AMD EPYC), summing to 98 s.", "r²SCAN relaxation in a fixed cell for the elastic constants, 4 runs (6 atoms, 180 k-points): from 11 s to 14 s (both of those: 6 steps) on 16 vCPUs (AMD EPYC), summing to 48 s.", "Together these used 19 vCPU-minutes."]}}